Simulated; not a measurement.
{"fragment": "CH3C(CH3)O", "formula": "C3H6O", "face": "Ir(111)", "about": "Part of a network of reactions for the thermal atomic layer deposition of Ir on itself. The slab was cut from the crystal at rev-vdW-DF2's lattice (a = 3.859 Å), and is 11.1 Å thick, with its lowest 67% of atoms held. In rev-vdW-DF2's tests of this slab with Cl, CO and an adatom, a finer k-mesh than the energies' moved an energy of adsorption by up to 0.02 eV (1.0%), a wider cell (where the site was the same) by 0.05 eV (2.3%), and more held layers by 0.06 eV (2.9%), where the percentages are of those energies' mean size.", "method": "Plane-wave PAW DFT. rev-vdW-DF2 made the structures and vibrations, from starts that learned potentials proposed, and r²SCAN+rVV10, optB88-vdW and RPBE are single points on those structures. optB88-vdW is close kin to rev-vdW-DF2, so their agreement shows little, and RPBE has no dispersion, so it binds large fragments too weakly. A star marks what is adsorbed. Each fragment is alone in its cell on a clean face, where a film that grows is crowded and rough. Energies are electronic, with no zero-point energy unless they say so. The slab is Ir96, with its lowest 64 atoms held, in a cell of 1.03 nm² by 30 Å, with a dipole correction. Its k-mesh is 2×2 shifted for structures and 3×3 shifted for energies, which are extrapolated from a Gaussian smearing of 0.2 eV. Each energy had a search for lower electronic states. rev-vdW-DF2's also tested for a magnet, and the other methods have spin only where it found one. Free molecules and solids were relaxed in rev-vdW-DF2 too, in cells and meshes of their own, and each method has one cutoff for them and the slab. Atoms count as bonded within 1.22 times the sum of their covalent radii plus 0.1 Å, and hollows of different stacking aren't told apart. Wavenumbers are with the slab held still, so by the reduced mass the stretch of a bond to one of its atoms is too low, by up to about half where that atom is much the lighter.", "search": "The learned potential PET-MAD relaxed 112 starts, which were made by docking it at random sites. It then tried 64 changes to the lowest. Another learned potential relaxed 144 more starts. DFT relaxed 5 of the proposed structures.", "known_errors": ["Against 9 binding energies of H, O and small molecules on Ru, Rh and Ir, derived from measurements, the mean absolute error was 0.33 eV (29% of the mean size) in rev-vdW-DF2, 0.49 (43%) in r²SCAN+rVV10, 0.33 (29%) in optB88-vdW and 0.29 (25%) in RPBE. In rev-vdW-DF2, all of them were too strong. RPBE's error is mostly that of NH₃ and two alkanes, which it binds too weakly or not at all. In rev-vdW-DF2, 7 differences between them of over 0.2 eV (0.61 on average) were 25% off, and 100% had the right sign. So rev-vdW-DF2 missed our pass mark (0.2 eV and 25%, with differences under 50% off and 85% right in sign). Trends between faces are barely tested. No measured case had a halogen, a precursor or a large ligand, or was on Mo or a compound.", "A random 75 early fragments were searched again, about three times as hard and from another seed. In rev-vdW-DF2 that found a state over 0.1 eV lower (3% of a mean formation energy) in 6 of them, by at most 0.8 eV. The larger ones among them had had about 50 to 65 starts on PET-MAD, where later ones have 112."], "adsorption_energy_eV": {"reaction": "CH3C(CH3)O(g) → CH3C(CH3)O*", "rev-vdW-DF2": -0.82, "r²SCAN+rVV10": -1.09, "optB88-vdW": -0.81, "RPBE": 0.49, "range": "1.58 eV, 197% of their mean size (0.28 eV without RPBE)", "signs": "differ, but only by RPBE's"}, "formation_energy_eV": {"reaction": "3 CH4(g) + H2O(g) → CH3C(CH3)O* + 4 H2(g)", "rev-vdW-DF2": 2.05, "r²SCAN+rVV10": 2.14, "optB88-vdW": 2.0, "RPBE": 3.67, "range": "1.67 eV, 68% of their mean size (0.14 eV without RPBE)", "signs": "agree"}, "desorption": {"about": "Whole, by detailed balance with an ideal gas, assuming that every collision sticks with no barrier, on 15 sites a nm². It may react sooner. The adsorbate's atoms vibrate harmonically on a rigid slab, with imaginary modes and those under 50 cm⁻¹ raised to that, which understates the entropy of what is loosely bound.", "°C": [200, 300, 400], "rev-vdW-DF2_zero_point_change_on_adsorbing_eV": 0.03, "free_energy_of_adsorption_at_10_Pa_eV": {"rev-vdW-DF2": [0.62, 0.91, 1.2], "r²SCAN+rVV10": [0.34, 0.64, 0.93], "optB88-vdW": [0.63, 0.92, 1.21]}, "log10_rate_constant_per_s": {"rev-vdW-DF2": [10.6, 12.0, 13.0], "r²SCAN+rVV10": [7.7, 9.6, 10.9], "optB88-vdW": [10.7, 12.1, 13.0], "range": [3.0, 2.5, 2.1]}, "unbound_at_this_structure_or_too_weakly_bound_for_a_rate_in": ["RPBE"]}, "in_rev-vdW-DF2": {"bonded": "C to 1 Ir; O to 2 Ir", "bonds_to_the_slab_Å": {"C5–Ir(s)": [2.13], "O10–Ir(s)": [2.18, 2.19]}, "own_bonds_Å": {"C1–C5": 1.52, "C5–C6": 1.52, "C5–O10": 1.44}, "bader_charge_e": -0.41, "bader_charges_e": {"C1": 0.02, "C5": 0.34, "C6": 0.02, "O10": -0.88}, "work_function_eV": {"clean": 5.75, "with_it": 5.15}, "d_band_centre_of_the_bonded_atoms_when_clean_eV": -2.13, "largest_move_of_a_slab_atom_Å": 0.11, "wavenumbers_cm-1": "102 140 145 213 245 246 270 358 422 481 556 737 893 894 952 1044 1110 1137 1330 1345 1386 1401 1406 1421 2873 2878 2936 2941 3017 3022", "poses_and_their_eV_above_it_on_the_structures_mesh": [["C to 1 Ir; O to 2 Ir", 0.0], ["O to 1 Ir", 0.02], ["C to 1 Ir; O to 1 Ir", 0.12]], "structure_Å": "C1 0.00 0.00 2.89; H2 0.47 -0.30 3.84; H3 0.70 0.67 2.36; H4 -0.92 0.57 3.11; C5 -0.33 -1.25 2.08; C6 -1.24 -2.16 2.89; H7 -1.47 -3.10 2.36; H8 -0.75 -2.42 3.84; H9 -2.19 -1.65 3.11; O10 0.88 -1.94 1.74; Ir(s) -1.00 -0.86 0.10; Ir(s) 0.45 -3.26 0.05; Ir(s) 1.80 -0.92 0.05"}, "run_times": ["a search for a fragment's poses with the learned potential PET-MAD (106 atoms): 706 s on 16 vCPUs (AMD EPYC).", "relaxations with a learned potential, and not DFT (106 atoms): 20 s on one shared H100.", "rev-vdW-DF2 relaxation of a slab, 6 runs (96 to 106 atoms): 58 to 353 s each on 16 vCPUs (AMD EPYC).", "rev-vdW-DF2 single point on a slab, with a search for lower electronic states, 4 runs (96 to 106 atoms): 37 to 1,174 s each on 16 vCPUs (AMD EPYC).", "r²SCAN+rVV10 single point on a slab, with a search for lower electronic states, 2 runs (96 to 106 atoms): 276 to 461 s each on 16 vCPUs (AMD EPYC).", "optB88-vdW single point on a slab, with a search for lower electronic states, 2 runs (96 to 106 atoms): 70 to 119 s each on 16 vCPUs (AMD EPYC).", "RPBE single point on a slab, with a search for lower electronic states, 2 runs (96 to 106 atoms): 52 to 122 s each on 16 vCPUs (AMD EPYC).", "rev-vdW-DF2 force constants of an adsorbate by finite differences in the DFT code, 2 runs (106 atoms): 1,009 to 1,192 s each on 16 vCPUs (AMD EPYC)."]}